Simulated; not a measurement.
{"formula": "BaAuF4", "space_group": "I4/mcm", "property": "magnetic ground state among collinear orders", "method": {"name": "r²SCAN", "program": "dft", "known_error": "On insulators without a U in our tests, it told rightly whether a magnet has a net moment or is an antiferromagnet in 124 of 135, missed measured ordered moments by 0.4 μB on average, and gave an order to 9 of 22 that really have none. Its competing phases and elements may have used any of our builds. Put on one zero, their energies agreed within 0.13 meV per atom in nine of ten, but about one magnetic run in fifty ended in another state."}, "notes": ["The moments are spins alone, and a site's is that within a sphere whose radius is about 0.4 of its atom's shortest bond.", "The values with spin–orbit coupling rest on a further run, with no atom moved and the spins started along c. All the others leave it out.", "With spin–orbit coupling a gap in r²SCAN is usually too narrow, so it needn't be nearer the real one than the gap without."], "caution": "Some of these results are doubtful; see the notes after them.", "values": {"magnetic_order": "antiferromagnetic", "kind_of_order_is_decided_in_this_method": true, "net_moment_μB_per_formula_unit": 0.0, "site_moments_μB": {"Au": [0.58, -0.58], "F": [0.09, -0.09]}, "with_spin_orbit": {"sizes_of_spin_moments_μB": {"Au": 0.56}}, "without_it_on_the_same_k_points": {"sizes_of_spin_moments_μB": {"Au": 0.58}}, "list_of_orders": [{"order": "the ground state's order (spins opposed in none of the Au–Au pairs at 4.37 Å and all at 5.70 Å)", "energy_meV_per_magnetic_atom": -2.6}, {"order": "spins opposed in all of the Au–Au pairs at 4.37 Å and none at 5.70 Å", "energy_meV_per_magnetic_atom": -2.5}, {"order": "spins opposed in half of the Au–Au pairs at 4.37 Å and all at 5.70 Å", "energy_meV_per_magnetic_atom": -1.6}, {"order": "spins opposed in half of the Au–Au pairs at 4.37 Å and none at 5.70 Å", "energy_meV_per_magnetic_atom": -1.6}, {"order": "parallel spins", "energy_meV_per_magnetic_atom": 0}]}, "structure": {"cell": {"a": 6.178, "c": 11.395}, "sites": [["Ba", "4a", 0, 0, 0.25], ["Au", "4d", 0, 0.5, 0], ["F", "16l", 0.1732, 0.6732, 0.1288]], "relaxed_in": "r²SCAN", "starting_structure": "a calculated one from the Alexandria database"}, "ground_state": {"method": "r²SCAN", "program": "dft", "energy_above_hull_meV_per_atom": 71}, "notes_on_the_results": {"notes": ["By their coarse meshes of k-points, the list's energies can be several meV off.", "Spins are parallel out to 4.37 Å, and opposed in all of the Au–Au pairs at 5.70 Å and in none at 6.18 Å. The spins form alternating (001) layers, 5.7 Å apart.", "This is the lowest state found from eight collinear starts. The list's distances and energies, per Au, are from rougher runs with fewer k-points, on the structure relaxed from parallel spins. With the full k-points, and relaxed only where that promised a gain, this state lies 2.6 meV per Au below parallel spins. Relaxing this order promised next to no gain, so its structure is the one to which the parallel start relaxed. The list leaves out further states, from −1.4 up.", "Without a U, the gap in r²SCAN of a compound with moments on an open d shell can be several times too narrow."]}}